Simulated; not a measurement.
{"formula": "W2Rh", "space_group": "I4/mmm", "property": "plasma frequency and Fermi velocity", "method": {"name": "r²SCAN", "program": "The DFT code and BoltzTraP2 26.3.1", "known_error": "In our tests on 28 metals, its plasma frequencies missed the measured ones by 13% in the median and were mostly too high, most of all in the magnets Fe and FeSn, at 1.7 and 2.6 times the measured."}, "notes": ["BoltzTraP2 interpolated the bands from 975 irreducible k-points. The sums over the Fermi surface are at 300 K, without spin–orbit coupling. The plasma frequency is Drude's, unscreened. All electrons are taken to have one mean free path λ, which isn't calculated. Correlations that make electrons heavier are left out."], "values": {"plasma_frequency_eV": 5.94, "rms_fermi_velocity_1e5_m_per_s": 7.72, "resistivity_times_mean_free_path_1e-16_ohm_m2": 11.1, "lowest_plasma_frequency_eV": 5.45, "highest_plasma_frequency_eV": 6.17, "resistivity_times_mean_free_path_along_best_axis_1e-16_ohm_m2": 10.2, "resistivity_times_mean_free_path_along_worst_axis_1e-16_ohm_m2": 13.2}, "structure": {"cell": {"a": 2.718, "c": 12.275}, "sites": [["W", "4e", 0, 0, 0.3406], ["Rh", "2a", 0, 0, 0]], "relaxed_in": "r²SCAN", "starting_structure": "a calculated one from the Alexandria database"}, "ground_state": {"method": "r²SCAN", "program": "dft", "energy_above_hull_meV_per_atom": 110, "magnetic_order": "none"}, "notes_on_the_results": {"notes": ["The plasma frequency is 6.17 eV in the ab plane and 5.45 along c, with a root mean square of 5.94. On their own k-mesh, these sums have 0.34 states per eV and atom at the Fermi level.", "The resistivity times λ is 10.2 × 10⁻¹⁶ Ω m² in the ab plane and 13.2 along c, with a harmonic mean of 11.1."]}, "run_times": {"this_property": ["r²SCAN single point with band energies, 5 runs (3 atoms, 1,125 k-points): from 7 s (bands at 157 k-points) to 11 s (bands at 975 k-points) on 4 vCPUs (AMD EPYC), summing to 42 s.", "BoltzTraP2, band interpolation and Boltzmann transport, 3 runs (3 atoms, 5 bands): from 16 s (157 irreducible k-points) to 22 s (975 irreducible k-points) on 4 vCPUs (Intel Xeon), summing to 57 s.", "Together these used 6.6 vCPU-minutes."]}}